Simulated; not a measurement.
{"formula": "MnPt5Au2", "space_group": "I4/mmm", "property": "relaxed structure and formation energy", "method": {"name": "r²SCAN", "program": "our DFT code", "known_error": "On magnetic metals in our tests, it missed measured formation enthalpies by 0.08 eV per atom and volumes by 2% on average. Its competing phases and elements may have used any of our builds. Put on one zero, their energies agreed within 0.13 meV per atom in nine of ten, but about one magnetic run in fifty ended in another state."}, "notes": ["A learned potential took the relaxation's first steps, and DFT finished it. No distortion of lower symmetry was looked for, except any that an order of spins or orbitals brings, so the crystal may be unstable against one.", "The values with spin–orbit coupling rest on a further run, with no atom moved and the spins started along c. All the others leave it out. In our tests on six compounds, our DFT code and VASP differed by 0.01 eV per atom on average in the coupling's effect on the formation energy.", "The hull is built from a list of measured and predicted phases of these elements, in the same method. Most of those were relaxed by a learned potential and then loosely by DFT, which in a few left the potential's cell as it was.", "In our tests the cohesive energies of 22 transition metals missed by 0.4 eV per atom on average, and a compound carries its elements' errors in proportion.", "The states at the Fermi level are averaged over about 0.1 eV.", "A label such as Pt1 counts that element's sites, in the structure's order.", "The formation energy is relative to antiferromagnetic δ-Mn (lower in r²SCAN than its usual form), fcc Pt and fcc Au.", "Our list of phases has no other structure of this formula, so none was compared.", "r²SCAN can give a metal moments that are too large, or that the real one lacks, and can choose the wrong order."], "caution": "Some of these results are doubtful; see the notes after them.", "values": {"formation_energy_eV_per_atom": -0.228, "energy_above_hull_meV_per_atom": 40, "cohesive_energy_eV_per_atom": 5.04, "band_gap_eV": 0.0, "states_at_fermi_level_per_eV_per_atom": 0.62, "unenhanced_sommerfeld_coefficient_mJ_per_K2_per_mol_of_atoms": 1.46, "density_g_per_cm3": 18.83, "volume_Å3_per_atom": 15.7, "magnetic_order": "ferromagnetic", "kind_of_order_is_decided_in_this_method": false, "net_moment_μB_per_formula_unit": 5.59, "formation_energy_with_spin_orbit_eV_per_atom": -0.216, "band_gap_with_spin_orbit_eV": 0.0, "states_at_fermi_level_with_spin_orbit_per_eV_per_atom": 0.69, "dimensions_of_bonding": 3, "is_polar": false, "nearest_neighbours_Å": {"Mn–Pt": 2.74, "Pt–Pt": 2.74, "Au–Au": 2.8}, "neighbours": {"Mn": "12 Pt (8 at 2.74 and 4 at 2.80 Å) [cuboctahedron]", "Pt1": "8 Pt at 2.74 Å and 4 Mn at 2.80 Å [cuboctahedron]", "Pt2": "2 Mn at 2.74 Å, 6 Pt (2 at 2.74 and 4 at 2.80 Å) and 4 Au (2 at 2.86 and 2 at 2.92 Å) [cuboctahedron]", "Au": "4 Au at 2.80 Å and 8 Pt (4 at 2.86 and 4 at 2.92 Å) [cuboctahedron]"}, "shortest_distances_of_other_pairs_Å": {"Mn–Mn": 3.96}, "lowest_mixture_of_other_formulas": [{"formula": "MnPt5", "space_group": "Cmmm", "share_of_atoms": 0.75, "formation_energy_eV_per_atom": -0.357, "structure_is_from": "Alexandria"}, {"formula": "Au", "share_of_atoms": 0.25}], "energy_above_that_mixture_meV_per_atom": 40}, "structure": {"cell": {"a": 3.965, "c": 15.98}, "sites": [["Mn", "2a", 0, 0, 0], ["Pt", "2b", 0, 0, 0.5], ["Pt", "8g", 0, 0.5, 0.1184], ["Au", "4e", 0, 0, 0.2522]], "relaxed_in": "r²SCAN", "before_relaxation": {"source": "a calculated one from the Alexandria database", "space_group": "I4/mmm", "cell": {"a": 4.004, "c": 16}, "sites": [["Mn", "2a", 0, 0, 0], ["Pt", "2b", 0, 0, 0.5], ["Pt", "8g", 0, 0.5, 0.1177], ["Au", "4e", 0, 0, 0.2518]]}}, "notes_on_the_results": {"notes": ["The magnetic order is undecided, since the lowest states are too close to rank with confidence."]}, "run_times": {"relaxation_and_ground_state": ["The learned potential PET-OMat, first guess at the structure, which DFT may not use (8 atoms): 10 s on 4 vCPUs (AMD EPYC).", "Our DFT code, r²SCAN single point, 8 runs (8 atoms, spin-polarised): from 9 s (64 k-points) to 28 s (784 k-points) on 4 vCPUs (AMD EPYC), summing to 2.4 min.", "Our DFT code, r²SCAN single point, 5 runs (spin-polarised): from 12 s (16 atoms, 392 k-points) to 43 s (32 atoms, 128 k-points, light settings) on 16 vCPUs, summing to 1.9 min.", "Our DFT code, r²SCAN relaxation, 4 runs (spin-polarised, 4 steps): from 10 s (8 atoms, 784 k-points) to 30 s (16 atoms, 392 k-points) on 16 vCPUs, summing to 73 s.", "Our DFT code, r²SCAN single point with band energies (8 atoms, 784 k-points, bands at 172 k-points, spin-polarised): 19 s on 16 vCPUs (AMD EPYC).", "Our DFT code, r²SCAN single point with density of states (8 atoms, 144 k-points, 1,152-point k-mesh for the density of states, spin-polarised): 10 s on 16 vCPUs (AMD EPYC).", "Our DFT code, r²SCAN+SOC single point with density of states (8 atoms, 144 k-points, 1,152-point k-mesh for the density of states): 22 s on 16 vCPUs (AMD EPYC).", "Together these used 74 vCPU-minutes."]}}